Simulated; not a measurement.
{"material": "amorphous Zn₅₉Sn₂₄In₁₇ oxide", "family": "amorphous oxide semiconductors", "design": {"base": "Zn", "second": "Sn", "second_percent": 24, "third": "In", "third_percent": 17, "fourth": null, "fourth_percent": 0}, "nominal_atomic_percent": {"In": 7.31, "O": 56.99, "Sn": 10.32, "Zn": 25.38}, "method": "The learned potential PET-MAD-S 1.6 cooled 6 melts of about 100 atoms (starting temperature 3100 to 3800 K) at 69 to 240 K/ps, with its pressure corrected to DFT's, to 45% of their starting temperature, and then to 300 K in a few ps. r²SCAN+rVV10 then relaxed each glass's atoms and volume at 0 K. Springs kept the hot anions from pairing. So fast a quench leaves more disorder than a real glass has, and the composition may really crystallise or unmix. VASP then calculated the cells in r²SCAN+rVV10 at one k-point, without spin. A cell counts as relaxed if no force is over 0.15 eV/Å. A learned potential proposes how the ions follow a strain or a field, and directions in which it slides are pinned. That can leave one cell's modulus a fifth too high. The moduli are Voigt's averages, an upper bound. Neighbours are counted within 1.32 times the cation's usual distance to its three nearest anions, and their means are over the cations. The mean bond length averages each kind of bond's median. The formation energy is from the elements' crystals and molecules, whose runs had their own cutoff and k-meshes, with no correction. The electrons' responses are plain r²SCAN's. ε∞ is from our DFT code, by perturbation theory on a 3×3×3 mesh, with the cells as VASP had relaxed them. The ions' part of κ is VASP's, with Born charges from a finite field at one k-point. The spectrum is VASP's, of independent electrons on a 3×3×3 mesh, with the empty bands raised by HSE06's shift. Tauc's line is fitted where α is 30,000 to 200,000 per cm, and no gap is given where it ends well below the cells' lowest transitions. The index is at 633 nm, from our DFT code's ε∞, with that spectrum's dispersion.", "check_against_measurements": {"summary": "Against measurements on dense films and bulk glasses of oxides and oxynitrides, this method's mean error, and its root-mean-square error in a change, were: density 1% low and 5% (45 cases); Young's modulus 18% low and 21% (29 cases); index 1% high and 3% (34 cases); dielectric constant κ 3% low and 37% (76 cases); Tauc gap 13% low and 23% (31 cases, and 1 with no value). Over amorphous materials of all sorts, they were 1% high and 2% for 50 bond lengths, and 1% high and 13% for 53 coordination numbers. No formation energy or thermal conductivity was compared. Those cases had ε∞ from VASP's finite field at one k-point, so the index and κ with our DFT code's ε∞ haven't been compared with measurements.", "properties": {"density": {"bar": "met", "least_change_taken_as_resolved": "12%"}, "Young's modulus": {"bar": "missed, with an error in a change of 21% (23% among films), against a bar of 11% and 64% for predicting no change", "least_change_taken_as_resolved": "26%"}, "refractive index": {"bar": "missed, with an error in a change of 4.1% among films, against a bar of 3.5% and 19% for predicting no change", "least_change_taken_as_resolved": "7%"}, "dielectric constant κ": {"bar": "missed, with an error in a change of 37% (45% among films), against a bar of 15% and 90% for predicting no change", "least_change_taken_as_resolved": "57%"}, "mean bond length": {"bar": "missed, with an error in a change of 2.7% among films, against a bar of 2% and 22% for predicting no change", "least_change_taken_as_resolved": "4%"}, "mean coordination number": {"bar": "missed, with an error in a change of 13% (15% among films), against a bar of 10% and 69% for predicting no change", "least_change_taken_as_resolved": "17%"}}}, "density_g_per_cm3": {"mean": 6.214, "standard_error": 0.037, "cells": 6}, "youngs_modulus_gpa": {"mean": 113.147, "standard_error": 2.152, "cells": 5}, "refractive_index": {"mean": 2.168, "standard_error": 0.006, "cells": 4}, "static_dielectric_constant": {"mean": 14.444, "standard_error": 0.289, "cells": 4}, "mean_coordination": {"mean": 4.922, "standard_error": 0.019, "cells": 6}, "mean_bond_length_angstrom": {"mean": 2.048, "standard_error": 0.003, "cells": 6}, "formation_energy_ev_per_atom": {"mean": -1.656, "standard_error": 0.007, "cells": 6}, "reuss_lower_bound_on_youngs_modulus_gpa": 103.726, "neighbours": {"In": {"O": {"number": 5.727, "median_distance_angstrom": 2.162}}, "O": {"In": {"number": 0.737, "median_distance_angstrom": 2.162}, "Sn": {"number": 1.026, "median_distance_angstrom": 2.059}, "Zn": {"number": 1.95, "median_distance_angstrom": 1.999}}, "Sn": {"O": {"number": 5.661, "median_distance_angstrom": 2.059}}, "Zn": {"O": {"number": 4.388, "median_distance_angstrom": 1.999}}}, "notes_on_the_results": {"remarks": ["1 of the 6 melts showed Bragg peaks at first, and ended amorphous only when cooled again, faster.", "Cell 6 gave no elastic constants. They came out unstable, which this method's noise can cause.", "HSE06's highest filled and lowest empty levels at Γ, which may be a defect's, lie 1.90, 2.05, 2.44, 2.34 eV apart in the cells. It puts the six levels on each side of the gap 1.20 eV further apart, on average, than r²SCAN does.", "No Tauc gap is given, since the fitted line ends below the cells' lowest transitions.", "The cells' own indices are 2.180, 2.177, 2.152, 2.165, and those cells' mean density is 6.214 g/cm³."]}, "run_times": ["r²SCAN response to a field in our DFT code, 4 runs (100 to 102 atoms): 27 to 30 s each on one H100."]}